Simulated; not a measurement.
{"formula": "La2Ru2Ga3", "space_group": "P-1", "property": "orbital make-up of the electronic states", "method": {"name": "r²SCAN, with Löwdin's projections of the states", "program": "our DFT code", "known_error": "In our tests on 61 crystals, our DFT code and VASP agreed within 0.05 eV on a centre and 1 point on a share nine times in ten, but another choice of orbitals often changes a share by 10 to 60% of itself, and typically moves a centre by 0.1 eV, or by 0.3 for an early metal's d and 0.7 for a metal's p."}, "notes": ["Our DFT code projects the states on free atoms' orbitals, made orthogonal by Löwdin's method, and our own script averages over energy, so counts and shares are approximate.", "A shell's centre is the mean energy of the middle 80% of its filled states, over all its element's atoms, and its marks are the means around their 10% and 90% points. Its count includes its share of the bonds, so a formally empty shell has one too.", "Energies are from the Fermi level, and states are counted down to −12 eV, or −17 for La 5d, Ga 4s and Ga 4p. A shell may have gaps between its marks, so its centre is a mean and needn't be a level. Weight in a distant band can pull a mark far out, and the centre too.", "Densities of states are of both spins, and are converged to about 5%, except beside narrow peaks and in dips. Those at the Fermi level are averaged over about 0.1 eV, so beside a steep edge they take in its tail.", "The rest of the states lies in shells that aren't named, such as most elements' outer s, or in no orbital, as between the atoms. Most metals' empty p shells aren't projected on, so their neighbours' counts and shares take in part of that weight.", "The d shell of La is wide enough to take in part of the neighbours' states, so its weight in the filled states and at the Fermi level can be too high.", "The f shell of La is empty in the free atom, so its count is mixed in from other states, and its weight in the filled states and at the Fermi level depends much on the projection."], "values": {"filled_shells": {"La 5d": {"electrons_per_atom": 2.1, "centre_eV": -2.55, "lower_mark_eV": -6.5, "upper_mark_eV": -0.7}, "La 4f": {"electrons_per_atom": 0.2, "centre_eV": -1.52, "lower_mark_eV": -3.7, "upper_mark_eV": -0.4}, "Ru 4d": {"electrons_per_atom": 7.4, "centre_eV": -2.05, "lower_mark_eV": -3.9, "upper_mark_eV": -0.8}, "Ga 4s": {"electrons_per_atom": 1.1, "centre_eV": -6.67, "lower_mark_eV": -8.4, "upper_mark_eV": -3.0}, "Ga 4p": {"electrons_per_atom": 2.0, "centre_eV": -2.82, "lower_mark_eV": -6.5, "upper_mark_eV": -0.7}}, "states_at_the_fermi_level_per_eV_per_atom": 0.48, "mean_states_per_eV_per_atom_in_ranges_from_the_fermi_level": {"−1.5 to 0 eV": 0.78, "−0.3 to 0 eV": 0.43, "0 to 0.3 eV": 0.47, "0 to 1.5 eV": 0.62}, "shares_at_the_fermi_level_percent": {"Ru 4d": 33, "Ga 4p": 27, "La 5d": 25, "La 4f": 4, "Ga 4s": 3, "the rest": 8}, "states_at_the_fermi_level_per_eV_per_atom_of_its_element": {"La 5d": 0.41, "La 4f": 0.072, "Ru 4d": 0.55, "Ga 4s": 0.036, "Ga 4p": 0.3}}, "structure": {"cell": {"a": 4.103, "b": 5.433, "c": 7.297, "alpha": 70.64, "beta": 75.35, "gamma": 70.74}, "sites": [["La", "2i", 0.3825, 0.5262, 0.7592], ["Ru", "2i", 0.3975, 0.0326, 0.2073], ["Ga", "1a", 0, 0, 0], ["Ga", "2i", 0.1333, 0.1508, 0.5591]], "relaxed_in": "r²SCAN", "starting_structure": "a calculated one from the Alexandria database"}, "ground_state": {"method": "r²SCAN", "program": "our DFT code", "energy_above_hull_meV_per_atom": 50, "magnetic_order": "none"}, "notes_on_the_results": {"notes": ["Within 1.5 eV of the Fermi level the density of states, per eV and atom and averaged over about 0.1 eV, is highest (1.25) at −1.20 eV. Within 1.5 eV of the Fermi level it is lowest (0.41) at −0.20 eV."]}, "run_times": {"this_property": ["Our DFT code, r²SCAN single point with density of states (7 atoms, 378 k-points, 2,210-point k-mesh for the density of states): 49 s on 16 vCPUs (AMD EPYC)."]}}